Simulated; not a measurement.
{"formula": "C24H22I6S6", "space_group": "P-1", "property": "band gap", "method": {"name": "HSE06, without phonons or spin–orbit coupling, but for the values that name the coupling", "program": "dft", "known_error": ""}, "notes": ["HSE06's band edges were sought on its k-mesh, at points where the ground state's bands lie at or near their edges, and where its own levels pointed to a narrower gap. So a place that symmetry doesn't fix is usually taken from those bands, and is only rough.", "The change that spin–orbit coupling makes to the gap is from HSE06 made self-consistent with it.", "Coordinates of k are in the reciprocal axes of the conventional cell."], "values": {"band_gap_eV": 1.44, "gap_type": "indirect, but nearly direct", "valence_top_at": "near k = (0.14, 0.21, −0.24)", "conduction_bottom_at": "zone-boundary point k = (0.5, 0, 0)", "least_direct_gap_eV": 1.47, "least_direct_gap_at": "near k = (0.18, 0.22, −0.26)", "band_gap_with_spin_orbit_eV": 1.32, "least_direct_gap_with_spin_orbit_eV": 1.35}, "structure": {"cell": {"a": 7.555, "b": 10.783, "c": 11.995, "alpha": 103.02, "beta": 103.76, "gamma": 106.18}, "sites": [["C", "2i", 0.02, 0.1151, 0.194], ["C", "2i", 0.0306, 0.8983, 0.7041], ["C", "2i", 0.0442, 0.0645, 0.4982], ["C", "2i", 0.0993, 0.0852, 0.3909], ["C", "2i", 0.0944, 0.1867, 0.5942], ["C", "2i", 0.1422, 0.3381, 1.0023], ["C", "2i", 0.1778, 0.378, 0.7894], ["C", "2i", 0.2005, 0.113, 0.1873], ["C", "2i", 0.2403, 0.4415, 0.7107], ["C", "2i", 0.283, 0.0876, 0.3855], ["C", "2i", 0.3326, 0.1011, 0.2836], ["C", "2i", 0.3365, 0.5905, 0.7398], ["H", "2i", -0.0121, 0.2761, 0.9619], ["H", "2i", 0.0831, 0.8745, 0.8803], ["H", "2i", 0.1728, 0.9, 0.6995], ["H", "2i", 0.1717, 0.3915, 0.0973], ["H", "2i", 0.2336, 0.2763, 0.994], ["H", "2i", 0.2394, 0.1203, 0.107], ["H", "2i", 0.2302, 0.6411, 0.7452], ["H", "2i", 0.3849, 0.0778, 0.4608], ["H", "2i", 0.4493, 0.6311, 0.8282], ["H", "2i", 0.4017, 0.6148, 0.672], ["H", "2i", 0.4735, 0.1007, 0.2782], ["S", "2i", 0.0689, 0.2039, 0.7343], ["S", "2i", 0.2013, 0.3362, 0.572], ["S", "2i", 0.2061, 0.4701, 0.9342], ["I", "2i", 0.2664, 0.5574, 0.3864], ["I", "2i", 0.374, 0.7215, 0.2299], ["I", "2i", 0.4687, 0.8663, 0.0618]], "relaxed_in": "r²SCAN+rVV10", "starting_structure": "a measured one from the Crystallography Open Database"}, "ground_state": {"method": "r²SCAN+rVV10", "program": "dft", "energy_above_hull_meV_per_atom": 130, "band_gap_eV": 1.04, "band_gap_with_spin_orbit_eV": 0.93, "magnetic_order": "none"}, "run_times": {"this_property": ["HSE06 single point with band energies, 2 runs (58 atoms, 8 k-points): 59 s (bands at 4 k-points) and 93 s (bands at 7 k-points) on 32 vCPUs (Intel Xeon).", "HSE06+SOC single point with band energies (58 atoms, 8 k-points, bands at 4 k-points): 8.4 min on 32 vCPUs (Intel Xeon).", "Together these used 5.8 vCPU-hours."]}}